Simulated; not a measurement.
{"formula": "Sc3Au2Ga", "space_group": "P4/mmm", "property": "Bader charges", "method": {"name": "r²SCAN, with Bader's analysis of the density", "program": "our DFT code", "known_error": "In our tests on over 100 crystals, our DFT code's and VASP's mean charges of an element differed by 0.01 e in the median, and by about 0.3 e at most, in perchlorates, where our DFT code's match a calculation with all the electrons."}, "notes": ["Sites are numbered by element in the order of the structure's list, and are given only where an element's atoms differ by 0.05 e or more.", "A Bader charge is not an oxidation state: in a salt it's usually smaller, and in an alloy it also counts how the atoms share the space.", "Our own script averages the atoms' charges, and gives any maximum of the density on a bond between two like atoms of a non-metal or metalloid to those atoms.", "Electrons between the atoms, as in an electride, count as an atom's unless the density has a maximum there.", "The values leave out spin–orbit coupling."], "values": {"mean_charges_e": {"Sc": 1.58, "Au": -1.69, "Ga": -1.35}, "charges_of_unlike_sites_e": {"Sc1": 1.66, "Sc2": 1.54}, "mean_basin_volumes_Å3": {"Sc": 11.4, "Au": 27.9, "Ga": 25.0}}, "structure": {"cell": {"a": 3.367, "c": 10.145}, "sites": [["Sc", "1a", 0, 0, 0], ["Sc", "2g", 0, 0, 0.3355], ["Au", "2h", 0.5, 0.5, 0.1742], ["Ga", "1d", 0.5, 0.5, 0.5]], "relaxed_in": "r²SCAN", "starting_structure": "a calculated one from the Open Quantum Materials Database"}, "ground_state": {"method": "r²SCAN", "program": "our DFT code", "energy_above_hull_meV_per_atom": 10, "magnetic_order": "none"}, "run_times": {"this_property": ["Our DFT code, r²SCAN single point with Bader charges (6 atoms, 768 k-points): 17 s on 4 vCPUs (AMD EPYC)."]}}